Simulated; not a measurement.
{"formula": "Sr2HfSnO6", "space_group": "P2_1/c", "property": "lattice thermal conductivity", "of": {"temperature_K": 600}, "method": {"name": "the phonons' Boltzmann equation with three-phonon, four-phonon and isotope scattering, and wave-like tunnelling between branches, on forces from r²SCAN", "program": "The DFT code, phono3py 4.13 and FourPhonon 1.3, with our own scripts for the force constants", "known_error": "In our test of r²SCAN near 300 K on 7 crystals with such strongly damped phonons, it was typically a factor of 1.4 from the measured value, and mostly too low."}, "notes": ["The crystal is taken as perfectly ordered, and any mixing of its elements on one kind of site, as in a solid solution, would usually lower the conductivity, and greatly if their masses differ widely.", "The conductivity is a mean over directions, for the perfect lattice as it is at 0 K, whether or not that survives to this temperature.", "The force constants were fitted to the forces in 70 randomly displaced supercells, with Born charges found by perturbation theory with r²SCAN.", "The strongest bonds set the cubic forces' share, which says little of a loosely held atom.", "The carriers' medians are weighted by the heat that each mode carries, and that of the free path needn't be the product of the other two. These medians follow whichever modes still carry the heat, so more scattering can raise them.", "Branches are counted from the lowest at each wavevector.", "The phonons' mesh has 315 wavevectors, and a listed mode's share of the heat is that of all its equivalent wavevectors together. The modes nearest Γ also stand for the longer waves that the mesh misses, so their shares, and those of the lowest frequencies, depend on the mesh. The four-phonon rates are sampled at random, so the lifetime and share of a mode that is scattered mostly that way can be far off.", "Tunnelling between branches is in the conductivity, and is left out of the shares of the heat and of the medians.", "An element's sites are numbered in the order in which the structure lists them.", "Wavevectors q are in the reciprocal axes of the conventional cell.", "The values leave out spin–orbit coupling.", "The remaining notes are on the crystal's structure and ground state.", "The gap in r²SCAN is typically 20 to 30% too narrow, by our tests."], "caution": "Some of these results are doubtful; see the notes after them.", "values": {"conductivity_W_per_m_K": 2.6, "conductivity_by_axis_W_per_m_K": {"a": 2.6, "b": 2.6, "c": 2.6}, "isotopically_pure_conductivity_W_per_m_K": 2.6, "conductivity_in_100_nm_grains_W_per_m_K": 2.2, "frequency_below_which_heat_is_carried_in_100_nm_grains_cm-1": {"50%": 73, "90%": 338}, "percent_of_heat_by_the_lowest_three_branches_in_100_nm_grains": 56, "lattice_thermal_diffusivity_mm2_per_s": 0.89, "isochoric_heat_capacity_MJ_per_m3_K": 2.9, "heat_carriers": {"median_free_path_nm": 13, "median_speed_km_per_s": 3.0, "median_lifetime_ps": 3.8, "percent_of_heat_capacity_that_carries_half_the_heat": 0.53}, "frequency_below_which_heat_is_carried_cm-1": {"50%": 68, "90%": 312}, "percent_of_heat_by_frequency_cm-1": {"0 to 50": 29, "50 to 100": 38, "100 to 150": 10, "150 to 200": 6, "200 to 250": 4, "250 to 300": 2, "300 to 350": 3, "350 to 400": 2, "over 400": 5}, "percent_of_heat_by_branch": {"1": 20, "2": 22, "3": 22, "4": 1, "5": 2, "6": 0, "7 to 60": 32}, "modes_that_carry_the_most_heat": [{"branch": 3, "at": "q = (1/9, 0, 0)", "equivalent_wavevectors": 2, "frequency_cm-1": 50, "speed_km_per_s": 6.1, "lifetime_ps": 14, "percent_of_heat": 4.5}, {"branch": 3, "at": "q = (0, 1/7, 1/5)", "equivalent_wavevectors": 4, "frequency_cm-1": 73, "speed_km_per_s": 5.8, "lifetime_ps": 6.8, "percent_of_heat": 3.7}, {"branch": 3, "at": "q = (1/9, 0, −1/5)", "equivalent_wavevectors": 2, "frequency_cm-1": 46, "speed_km_per_s": 6.1, "lifetime_ps": 11, "percent_of_heat": 3.5}, {"branch": 2, "at": "q = (0, 1/7, 0)", "equivalent_wavevectors": 2, "frequency_cm-1": 30, "speed_km_per_s": 3.6, "lifetime_ps": 25, "percent_of_heat": 3.3}, {"branch": 3, "at": "q = (0, 1/7, 0)", "equivalent_wavevectors": 2, "frequency_cm-1": 51, "speed_km_per_s": 5.8, "lifetime_ps": 7.7, "percent_of_heat": 2.8}, {"branch": 3, "at": "q = (0, 0, 1/5)", "equivalent_wavevectors": 2, "frequency_cm-1": 53, "speed_km_per_s": 6.2, "lifetime_ps": 7.2, "percent_of_heat": 2.5}, {"branch": 1, "at": "q = (0, 0, 1/5)", "equivalent_wavevectors": 2, "frequency_cm-1": 29, "speed_km_per_s": 3.5, "lifetime_ps": 23, "percent_of_heat": 2.5}, {"branch": 1, "at": "q = (1/9, 1/7, 0)", "equivalent_wavevectors": 4, "frequency_cm-1": 38, "speed_km_per_s": 3.1, "lifetime_ps": 15, "percent_of_heat": 2.2}], "heat_capacity_weighted_anharmonic_linewidth_percent_of_frequency": 5.5, "cubic_forces_at_classical_thermal_displacements_percent_of_harmonic": 20, "four_phonon_percent_of_heat_carrying_phonons_scattering": 15, "tunnelling_percent_of_conductivity": 26}, "structure": {"cell": {"a": 5.745, "b": 5.762, "c": 9.949, "beta": 125.24}, "sites": [["Sr", "4e", 0.2556, 0.0246, 0.7504], ["Hf", "2a", 0, 0, 0], ["Sn", "2d", 0.5, 0, 0.5], ["O", "4e", 0.1854, 0.0128, 0.2508], ["O", "4e", 0.2549, 0.7189, 0.0346], ["O", "4e", 0.3156, 0.2202, 0.0341]], "relaxed_in": "r²SCAN", "starting_structure": "a calculated one from the Alexandria database"}, "ground_state": {"method": "r²SCAN", "program": "dft", "energy_above_hull_meV_per_atom": 0, "magnetic_order": "none"}, "notes_on_the_results": {"notes": ["The conductivity would be 14% higher without four-phonon scattering, and unchanged in the relaxation-time approximation.", "Our own correction for the longest sound waves, which phono3py's mesh samples poorly, gives 13% of the conductivity.", "The grains' walls are taken to scatter every phonon. The conductivity in grains includes 0.67 W/(m K) of tunnelling, which was calculated again with the walls' scattering added to the modes' widths.", "Tunnelling isn't calculated again for the mean values without four-phonon scattering and with one isotope of each element, but is held at 0.67 W/(m K).", "By the fitted force constants, the lowest optical mode at Γ is 90 cm⁻¹, moving the atoms mostly along b, with 68% of its kinetic energy on Sr and 32% on O (15% on O2 and 15% on O3); and the lowest mode of the waves that double the cell, at q = (0, 0, 1/2), is 65 cm⁻¹, moving the atoms mostly along b, with 43% of its kinetic energy on Sr, 29% on Hf, 16% on Sn and 12% on O. A mode can be low because its atoms are heavy, so these shares needn't show which atom is held most loosely.", "At 600 K its phonons are strongly damped. Heat then also shifts their frequencies, which is left out, and can change the value by a third or more.", "A separate calculation of its harmonic spectrum, by frozen waves, found no imaginary mode at its own wavevectors.", "The remaining notes are on the crystal's structure and ground state.", "Learned potentials relaxed some other structures of this formula and put them higher, and DFT didn't calculate them, so one may still be lower."]}, "run_times": {"this_property": ["Drawing of randomly displaced supercells: 2 s on 4 vCPUs (AMD EPYC).", "r²SCAN single point, 74 runs: from 8 s (80 atoms, 6 k-points) to 29 s (100 atoms, 9 k-points) on 16 vCPUs, summing to 20 min.", "r²SCAN DFPT permittivity and Born charges with their ground state (20 atoms, 36 k-points, further k-points of its own for the field's response): 19 s on 16 vCPUs (AMD EPYC).", "phono3py and FourPhonon, phonon Boltzmann transport with three-phonon scattering and randomly sampled four-phonon processes, after a fit of force constants to given forces (20 atoms, 315 three-phonon q-points): 5.4 min on 16 vCPUs (AMD EPYC).", "Together these used 6.9 vCPU-hours."]}}